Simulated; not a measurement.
{"formula": "Rb3Au3Sb2", "space_group": "R-3m", "property": "Seebeck coefficient against doping and temperature", "of": {"carriers": "electrons"}, "method": {"name": "Boltzmann equation at a constant relaxation time, on HSE06's bands with spin–orbit coupling, as our own script fitted them to its levels and r²SCAN's", "program": "The DFT code and BoltzTraP2 26.3.1", "known_error": "In our only tests with gaps over 1 eV in r²SCAN, on three oxides and TiCoSb, whose gaps reach 2.2 eV, it fell short of all 14 measured coefficients, typically by a third."}, "notes": ["BoltzTraP2 interpolated the bands from 230 k-points that symmetry leaves distinct, and misses further points near the edges by about 1 meV.", "Each mass is that of one parabolic band with as many electrons and the same conductivity or Seebeck coefficient.", "The values without an axis are for grains of all orientations side by side.", "While one sign of carrier conducts, the coefficient depends on how the relaxation time changes with energy, and not on its length. The second set of values has scattering in proportion to the density of states, which in doped crystals missed measurements by more, nearly always falling short, and sometimes had the wrong sign.", "Doping only moves the Fermi level in the static crystal's bands, which is crude at 10²¹ per cm³. Phonon drag and polarons are left out, and whether the crystal can be so doped or so heated isn't calculated.", "The remaining notes are on the crystal's structure and ground state.", "The gap in r²SCAN+rVV10 is typically 20 to 30% too narrow, by our tests."], "caution": "Some of these results are doubtful; see the notes after them.", "structure": {"cell": {"a": 6.406, "c": 21.78}, "sites": [["Rb", "3a", 0, 0, 0], ["Rb", "6c", 0, 0, 0.4198], ["Au", "9d", 0.5, 0, 0.5], ["Sb", "6c", 0, 0, 0.255]], "relaxed_in": "r²SCAN+rVV10", "starting_structure": "a measured one from the Crystallography Open Database"}, "values": {"net_doping_per_cm3": [1e+18, 1e+19, 1e+20, 1e+21], "seebeck_coefficient_microvolt_per_K": {"300 K": [-372, -185, -73, -38], "600 K": [-487, -296, -155, -68], "900 K": [-581, -387, -219, -93]}, "seebeck_coefficient_with_scattering_by_density_of_states_microvolt_per_K": {"300 K": [-319, -138, -8, -21], "600 K": [-406, -212, -49, -33], "900 K": [-467, -272, -98, -41]}, "seebeck_coefficient_by_axis_microvolt_per_K": {"a": {"300 K": [-372, -185, -71, -36], "600 K": [-485, -293, -150, -66], "900 K": [-576, -381, -214, -90]}, "c": {"300 K": [-377, -191, -97, -47], "600 K": [-521, -331, -199, -83], "900 K": [-632, -438, -266, -110]}}, "conductivity_over_relaxation_time_1e18_per_ohm_m_s": {"300 K": [0.093, 0.91, 7.8, 60], "600 K": [0.084, 0.83, 7.5, 58], "900 K": [0.075, 0.74, 6.9, 55]}, "conductivity_over_relaxation_time_by_axis_1e18_per_ohm_m_s": {"a": {"300 K": [0.13, 1.3, 11, 76], "600 K": [0.12, 1.1, 10, 74], "900 K": [0.1, 1.0, 9.3, 70]}, "c": {"300 K": [0.019, 0.19, 1.9, 27], "600 K": [0.02, 0.2, 2.1, 27], "900 K": [0.022, 0.22, 2.3, 26]}}, "undoped_seebeck_coefficient_microvolt_per_K": {"900 K": -349}, "undoped_seebeck_coefficient_with_scattering_by_density_of_states_microvolt_per_K": {"900 K": -765}, "undoped_seebeck_coefficient_by_axis_microvolt_per_K": {"a": {"900 K": -547}, "c": {"900 K": 403}}, "undoped_conductivity_over_relaxation_time_1e18_per_ohm_m_s": {"900 K": 0.0015}, "undoped_conductivity_over_relaxation_time_by_axis_1e18_per_ohm_m_s": {"a": {"900 K": 0.0017}, "c": {"900 K": 0.00092}}, "undoped_carriers_of_each_sign_per_cm3": {"900 K": 1.4e+16}, "fermi_level_above_the_conduction_band_bottom_eV": {"300 K": [-0.05, 0.03, 0.17, 0.42], "600 K": [-0.15, -0.03, 0.14, 0.41], "900 K": [-0.3, -0.11, 0.09, 0.4]}, "conductivity_mass_in_electron_masses": {"300 K": [0.3, 0.31, 0.36, 0.47], "600 K": [0.33, 0.34, 0.38, 0.49], "900 K": [0.38, 0.38, 0.41, 0.51]}, "seebeck_mass_in_electron_masses": {"300 K": [0.39, 0.39, 0.54, 1.3], "600 K": [0.48, 0.49, 0.69, 1.2], "900 K": [0.66, 0.67, 0.81, 1.1]}, "highest_power_factor_over_relaxation_time_1e10_W_per_m_K2_s": {"300 K": 10, "600 K": 32, "900 K": 53}, "doping_at_that_power_factor_per_cm3": {"300 K": 5e+20, "600 K": 5e+20, "900 K": 6e+20}, "seebeck_coefficient_at_that_power_factor_microvolt_per_K": {"300 K": -53, "600 K": -96, "900 K": -126}, "with_a_coefficient_of_at_least_100_microvolt_per_K": {"highest_power_factor_over_relaxation_time_1e10_W_per_m_K2_s": {"300 K": 3.4, "600 K": 31}, "doping_at_that_power_factor_per_cm3": {"300 K": 2e+19, "600 K": 5e+20}, "seebeck_coefficient_at_that_power_factor_microvolt_per_K": {"300 K": -130, "600 K": -101}}, "gap_of_these_bands_eV": 1.46}, "ground_state": {"method": "r²SCAN+rVV10", "program": "dft", "energy_above_hull_meV_per_atom": 0, "magnetic_order": "none"}, "notes_on_the_results": {"notes": ["The bands are r²SCAN's, corrected by a fit to HSE06's own levels at 34 k-points. Near the edges the fit misses a point that is left out of it by about 2 meV, on average.", "The bands have a gap of 1.46 eV, against a gap of 1.22 eV in r²SCAN with spin–orbit coupling.", "Within 0.3 eV of their bottom, the conduction bands have minima at the zone-boundary point k = (0, 0, 1.5) (one valley) and at the zone-boundary point k = (0, 0.5, 1) (3 valleys, 0.21 eV higher). Here k is in the reciprocal axes of the conventional cell. Valleys with a barrier of under 15 meV between them count as one.", "The undoped values hang on the gap, and the coefficient above all on the assumption that electrons and holes have the same relaxation time. At 900 K they hold only for a perfect crystal, since a real one's defects can outnumber so few carriers. At 900 K the coefficient can be tens of μV/K off, since the sums count no state over 18 kT from the Fermi level. At 300 and 600 K the gap is too wide for the sums to give them.", "The highest power factor is sought among the dopings of 10¹⁷ to 10²¹ per cm³ that give the coefficient the carriers' own sign, and leave the Fermi level within 0.5 eV of the gap. At 300 and 600 K its coefficient is under 100 μV/K in size, so the carriers' own conduction of heat would leave a poor thermoelectric."]}, "run_times": {"this_property": ["r²SCAN single point, 2 runs (8 atoms): 7 s (50 k-points) and 18 s (196 k-points) on 4 vCPUs.", "r²SCAN single point with band energies, 2 runs (8 atoms, 50 k-points): 14 s (bands at 49 k-points) and 19 s (bands at 35 k-points) on 4 vCPUs.", "r²SCAN+SOC single point with band energies, 3 runs (8 atoms, 50 k-points): from 15 s (bands at 28 k-points) to 38 s (bands at 120 k-points) on 16 vCPUs (AMD EPYC), summing to 84 s.", "r²SCAN+SOC single point with band energies, 2 runs (8 atoms, 50 k-points): 16 s (bands at 4 k-points) and 18 s (bands at 7 k-points) on 4 vCPUs (AMD EPYC).", "Gaussian-process model of a hybrid's correction to the bands, 3 runs: 1 to 2 s each on 4 vCPUs (AMD EPYC), summing to 4 s.", "HSE06+SOC single point with band energies, 2 runs (8 atoms, 16 k-points, light settings): 94 s (bands at 12 k-points) and 2.5 min (bands at 18 k-points) on 16 vCPUs (AMD EPYC).", "BoltzTraP2, band interpolation and Boltzmann transport (8 atoms, 7 bands, 230 irreducible k-points): 5 s on 4 vCPUs (AMD EPYC).", "BoltzTraP2, band interpolation and search for valleys (8 atoms, 7 bands, 230 irreducible k-points): 3 s on 4 vCPUs (AMD EPYC).", "Together these used 95 vCPU-minutes."]}}